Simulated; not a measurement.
{"formula": "TaCrZn", "space_group": "R-3m", "property": "relaxed structure and formation energy", "method": {"name": "r²SCAN", "program": "dft", "known_error": "On magnetic metals in our tests, it missed measured formation enthalpies by 0.08 eV per atom and volumes by 2% on average. Its competing phases and elements may have used any of our builds. Put on one zero, their energies agreed within 0.13 meV per atom in nine of ten, but about one magnetic run in fifty ended in another state."}, "notes": ["A learned potential took the relaxation's first steps, and DFT finished it. No distortion of lower symmetry was looked for, except any that an order of spins or orbitals brings, so the crystal may be unstable against one.", "The values with spin–orbit coupling rest on a further run, with no atom moved and the spins started along c. All the others leave it out.", "The hull is built from a list of measured and predicted phases of these elements, in the same method. Most of those were relaxed by a learned potential and then loosely by DFT, which in a few left the potential's cell as it was.", "In our tests the cohesive energies of 22 transition metals missed by 0.4 eV per atom on average, and a compound carries its elements' errors in proportion.", "The states at the Fermi level are averaged over about 0.1 eV.", "A label such as Ta1 counts that element's sites, in the structure's order.", "The formation energy is relative to bcc Ta, antiferromagnetic bcc Cr and hcp Zn.", "Our list of phases has no other structure of this formula, so none was compared.", "r²SCAN puts the magnetic metals Cr, Fe and Co too low in energy beside many of their compounds, so one that has been made can seem unstable, most of all where that element is among its competing phases. In our tests, the formation energies of CoSb, Co₂P, Zr₂Co, HfCo₂, FeGe, FeSi and Cr₃Si lay about 0.1 to 0.2 eV per atom above measured ones, but those of Pt's alloys with Cr or Fe (CrPt₃, FePt, FePt₃ and Fe₃Pt) lay about as far below.", "r²SCAN can give a metal moments that are too large, or that the real one lacks, and can choose the wrong order.", "r²SCAN's large moments on Cr made several metals' volumes over 5% too large in our tests."], "values": {"formation_energy_eV_per_atom": 0.0, "energy_above_hull_meV_per_atom": 96, "cohesive_energy_eV_per_atom": 4.31, "band_gap_eV": 0.0, "states_at_fermi_level_per_eV_per_atom": 0.58, "unenhanced_sommerfeld_coefficient_mJ_per_K2_per_mol_of_atoms": 1.36, "density_g_per_cm3": 11.49, "volume_Å3_per_atom": 14.37, "magnetic_order": "ferrimagnetic", "kind_of_order_is_decided_in_this_method": true, "net_moment_μB_per_formula_unit": 0.43, "formation_energy_with_spin_orbit_eV_per_atom": -0.003, "band_gap_with_spin_orbit_eV": 0.0, "states_at_fermi_level_with_spin_orbit_per_eV_per_atom": 0.56, "dimensions_of_bonding": 3, "is_polar": false, "nearest_neighbours_Å": {"Cr–Cr": 2.33, "Zn–Zn": 2.44, "Cr–Zn": 2.55, "Ta–Cr": 2.81}, "neighbours": {"Ta1": "6 Cr (3 at 2.81 and 3 at 2.92 Å), 6 Zn at 2.93 Å and 4 Ta (3 at 3.02 and 1 at 3.20 Å)", "Ta2": "3 Cr at 2.90 Å, 9 Zn (3 at 2.91 and 6 at 2.97 Å) and 4 Ta (3 at 3.00 and 1 at 3.20 Å)", "Ta3": "9 Cr (6 at 2.87 and 3 at 2.89 Å), 4 Ta (1 at 2.89 and 3 at 3.02 Å) and 3 Zn at 2.90 Å", "Cr1": "6 Zn at 2.55 Å and 6 Ta at 2.90 Å [icosahedron]", "Cr2": "3 Cr at 2.33 Å, 3 Zn at 2.59 Å and 6 Ta (3 at 2.89 and 3 at 2.92 Å) [icosahedron]", "Cr3": "6 Cr (2 at 2.33 and 4 at 2.48 Å) and 6 Ta (2 at 2.81 and 4 at 2.87 Å) [icosahedron]", "Zn": "4 Zn (2 at 2.44 and 2 at 2.52 Å), 2 Cr at 2.55 and 2.59 Å and 6 Ta at 2.90 to 2.97 Å [icosahedron]"}, "lowest_mixture_of_other_formulas": [{"formula": "Ta6Zn7", "space_group": "R-3m", "share_of_atoms": 0.433, "formation_energy_eV_per_atom": -0.154, "structure_is_from": "the Materials Project"}, {"formula": "Cr", "share_of_atoms": 0.333}, {"formula": "Ta4Zn3", "space_group": "P6/mmm", "share_of_atoms": 0.233, "formation_energy_eV_per_atom": -0.128, "structure_is_from": "Alexandria"}], "energy_above_that_mixture_meV_per_atom": 96}, "structure": {"cell": {"a": 4.96, "c": 36.427}, "sites": [["Ta", "6c", 0, 0, 0.233], ["Ta", "6c", 0, 0, 0.3209], ["Ta", "6c", 0, 0, 0.4603], ["Cr", "3a", 0, 0, 0], ["Cr", "6c", 0, 0, 0.116], ["Cr", "9d", 0.5, 0, 0.5], ["Zn", "18h", 0.1639, 0.8361, 0.6093]], "relaxed_in": "r²SCAN", "before_relaxation": {"source": "a calculated one from the Alexandria database", "space_group": "R-3m", "cell": {"a": 4.97, "c": 36.768}, "sites": [["Ta", "6c", 0, 0, 0.2323], ["Ta", "6c", 0, 0, 0.321], ["Ta", "6c", 0, 0, 0.4602], ["Cr", "3a", 0, 0, 0], ["Cr", "6c", 0, 0, 0.116], ["Cr", "9d", 0.5, 0, 0.5], ["Zn", "18h", 0.1646, 0.8354, 0.6094]]}}, "run_times": {"relaxation_and_ground_state": ["The learned potential PET-OMat, first guess at the structure, which DFT may not use (18 atoms): 9 s on 4 vCPUs (AMD EPYC).", "r²SCAN single point (18 atoms, 49 k-points, spin-polarised): 97 s on 4 vCPUs (Intel Xeon).", "r²SCAN single point, 2 runs (18 atoms, spin-polarised, light settings): 69 s (144 k-points) and 2.7 min (121 k-points) on 16 vCPUs.", "r²SCAN relaxation, 3 runs (spin-polarised): from 30 s (18 atoms, 169 k-points, 5 steps) to 64 s (36 atoms, 80 k-points, 6 steps) on 16 vCPUs, summing to 2.2 min.", "r²SCAN single point (18 atoms, 144 k-points, light settings): 21 s on 4 vCPUs (Intel Xeon).", "r²SCAN single point, 20 runs (spin-polarised): from 9 s (18 atoms, 144 k-points, light settings) to 3.3 min (36 atoms, 216 k-points) on 16 vCPUs, summing to 17 min.", "r²SCAN single point with band energies (18 atoms, 432 k-points, bands at 104 k-points, spin-polarised): 70 s on 16 vCPUs (Intel Xeon).", "r²SCAN single point with density of states (18 atoms, 100 k-points, 800-point k-mesh for the density of states, spin-polarised): 47 s on 16 vCPUs (Intel Xeon).", "r²SCAN+SOC single point with density of states (18 atoms, 100 k-points, 800-point k-mesh for the density of states): 1.8 min on 16 vCPUs (Intel Xeon).", "Together these used 7.2 vCPU-hours."]}}